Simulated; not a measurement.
{"formula": "C11H11N3S2", "space_group": "P-1", "property": "band gap", "method": {"name": "HSE06, without phonons or spin–orbit coupling, but for the values that name the coupling", "program": "dft", "known_error": ""}, "notes": ["Coordinates of k are in the reciprocal axes of the conventional cell."], "structure": {"cell": {"a": 5.649, "b": 8.684, "c": 11.762, "alpha": 105.93, "beta": 95.56, "gamma": 94.67}, "sites": [["C", "2i", 0.0085, 0.1981, 0.1278], ["C", "2i", 0.072, 0.2934, 0.4979], ["C", "2i", 0.1009, 0.7728, 0.3395], ["C", "2i", 0.0816, 0.1321, 0.6722], ["C", "2i", 0.1046, 0.6922, 0.4267], ["C", "2i", 0.2361, 0.0288, 0.8371], ["C", "2i", 0.2555, 0.1997, 0.5113], ["C", "2i", 0.2618, 0.1193, 0.5983], ["C", "2i", 0.2921, 0.4241, 0.1307], ["C", "2i", 0.3543, 0.3426, 0.2107], ["C", "2i", 0.4262, 0.6172, 0.7013], ["H", "2i", 0.092, 0.0345, 0.2545], ["H", "2i", 0.0665, 0.3533, 0.4282], ["H", "2i", 0.24, 0.7642, 0.2815], ["H", "2i", 0.2478, 0.6189, 0.4354], ["H", "2i", 0.3122, 0.9155, 0.9652], ["H", "2i", 0.2998, 0.5284, 0.72], ["H", "2i", 0.4014, 0.0436, 0.6074], ["H", "2i", 0.3392, 0.7251, 0.7016], ["H", "2i", 0.39, 0.5275, 0.1156], ["H", "2i", 0.3923, 0.1868, 0.4517], ["H", "2i", 0.4703, 0.567, 0.6108], ["N", "2i", 0.0655, 0.0379, 0.7527], ["N", "2i", 0.192, 0.214, 0.2084], ["N", "2i", 0.1851, 0.9175, 0.8967], ["S", "2i", 0.0205, 0.3402, 0.0488], ["S", "2i", 0.501, 0.1452, 0.8752]], "relaxed_in": "r²SCAN+rVV10", "starting_structure": "a measured one from the Crystallography Open Database"}, "values": {"band_gap_eV": 3.68, "gap_type": "indirect", "valence_top_at": "zone-boundary point k = (0, 0.5, 0)", "conduction_bottom_at": "zone-boundary point k = (0.5, 0, 0)", "least_direct_gap_eV": 3.76, "least_direct_gap_at": "zone-boundary point k = (0.5, 0, 0)", "band_gap_with_spin_orbit_eV": 3.68}, "ground_state": {"method": "r²SCAN+rVV10", "program": "dft", "energy_above_hull_meV_per_atom": 190, "band_gap_eV": 2.96, "magnetic_order": "none"}, "notes_on_the_results": {"notes": ["Spin–orbit coupling doesn't change the gap in r²SCAN on this structure, and so is taken not to change HSE06's.", "The remaining notes are on the crystal's structure and ground state.", "Its volume ends 7% smaller than in the measured structure from which it began. The calculation leaves out thermal and zero-point expansion."]}, "run_times": {"this_property": ["HSE06 single point with band energies (54 atoms, 20 k-points, bands at 7 k-points): 32 s on 32 vCPUs (Intel Xeon).", "r²SCAN single point, 2 runs (54 atoms): 9 s (20 k-points) and 27 s (84 k-points) on 16 vCPUs (Intel Xeon).", "r²SCAN single point with band energies, 2 runs (54 atoms, 20 k-points): 29 s (bands at 110 k-points) and 35 s (bands at 59 k-points) on 16 vCPUs (Intel Xeon).", "r²SCAN+SOC single point with band energies (54 atoms, 20 k-points, with a search for the band edges over many further k-points): 42 s on 16 vCPUs (Intel Xeon).", "Together these used 55 vCPU-minutes.", "Of these, the runs added for a study of the band edges with spin–orbit coupling (methods run: r²SCAN, r²SCAN+SOC) used 38 vCPU-minutes.", "A calculation may also rest on runs that weren't added for it."]}}